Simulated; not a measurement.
{"formula": "Cs2SiSeS2", "space_group": "C2/m", "property": "electric field gradients and quadrupole couplings", "method": {"name": "r²SCAN+rVV10", "program": "dft", "known_error": "In our tests on 74 crystals, 83 quadrupole couplings of various elements lay typically 10% from the measured ones, and within 25% four times in five, though small ones can be far off."}, "notes": ["The gradients are for atoms at rest. Vzz is the tensor's principal value of largest size. A coupling is the size of eQVzz/h, for the isotope's tabulated quadrupole moment Q (Stone, IAEA, INDC(NDS)-0833, 2021). A site's number counts its element's sites in the structure's order.", "The remaining notes are on the crystal's structure and ground state.", "The gap in r²SCAN+rVV10 is typically 20 to 30% too narrow, by our tests."], "structure": {"cell": {"a": 13.746, "b": 7.205, "c": 9.963, "beta": 125.11}, "sites": [["Cs", "4i", 0.0735, 0, 0.3559], ["Cs", "4i", 0.2878, 0, 0.1767], ["Si", "4i", 0.3888, 0, 0.8275], ["Se", "4i", 0.3943, 0, 0.6092], ["S", "4g", 0, 0.2756, 0], ["S", "4i", 0.2207, 0, 0.7797]], "relaxed_in": "r²SCAN+rVV10", "starting_structure": "a calculated one, made by putting other elements into a structure from the Materials Project or the Crystallography Open Database and relaxing it with the learned potential PET-OMat"}, "values": {"sites": {"Cs1": {"Vzz_1e21_V_per_m2": 8.88, "asymmetry": 0.14, "isotope": "133Cs", "quadrupole_coupling_size_MHz": 0.737, "highest_NQR_line_MHz": 0.158}, "Cs2": {"Vzz_1e21_V_per_m2": 4.0, "asymmetry": 0.05, "isotope": "133Cs", "quadrupole_coupling_size_MHz": 0.332, "highest_NQR_line_MHz": 0.071}, "Si": {"Vzz_1e21_V_per_m2": -3.36, "asymmetry": 0.79}, "Se": {"Vzz_1e21_V_per_m2": 29.9, "asymmetry": 0.13}, "S1": {"Vzz_1e21_V_per_m2": -12.0, "asymmetry": 0.58, "Vzz_axis": "at 90° to its shortest bond (to Si)", "isotope": "33S", "quadrupole_coupling_size_MHz": 20.2, "highest_NQR_line_MHz": 10.6}, "S2": {"Vzz_1e21_V_per_m2": 11.5, "asymmetry": 0.24, "Vzz_axis": "towards a neighbouring Si", "isotope": "33S", "quadrupole_coupling_size_MHz": 19.4, "highest_NQR_line_MHz": 9.78}}}, "ground_state": {"method": "r²SCAN+rVV10", "program": "dft", "energy_above_hull_meV_per_atom": 0, "magnetic_order": "none"}, "notes_on_the_results": {"notes": ["By Löwdin's projections, S1's p orbital along the axis of Vzz holds 1.77 electrons, and the two across it 1.43 each on average; S2's p orbital along the axis of Vzz holds 1.34 electrons, and the two across it 1.69 each on average. These counts move charge from anions to cations, so they compare only between sites with like neighbours, and to about 0.03 electron. In our tests such counts followed large changes of a gradient, but not always those of about 10%."]}, "run_times": {"this_property": ["r²SCAN+rVV10 single point with electric field gradients (12 atoms, 100 k-points): 14 s on 16 vCPUs (Intel Xeon).", "r²SCAN+rVV10 single point (12 atoms, 100 k-points): 11 s on 16 vCPUs (AMD EPYC).", "Together these used 6.7 vCPU-minutes."]}}